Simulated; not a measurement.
{"film": "Ru", "face": "Ru(0001)", "precursor": "Ru(CH2CHCHCH2)(CO)3", "co_reactants": ["H2O"], "about": "A calculated cycle of thermal atomic layer deposition (ALD), in growth on one face of the film itself, so it says nothing of nucleation on another material. Its values are calculated, and use a measurement only where they say so. The precursor and the process may never have been tried, and volatility wasn't calculated. * marks an adsorbed species, (g) a gas and (s) a solid. Formulas show which atoms are joined, and no multiple bonds.", "caveat": "In rev-vdW-DF2's tests of this slab with Cl, CO and an adatom, a finer k-mesh than the energies' moved an energy of adsorption by up to 0.01 eV (0.5%), a wider cell (where the site was the same) by 0.01 eV (0.6%), and more held layers by 0.07 eV (3.3%), where the percentages are of those energies' mean size.", "series": ["Thermal ALD on Ru(0001) with H2O, in which the metal's precursor changes", "Thermal ALD on Ru(0001) from Ru(CH2CHCHCH2)(CO)3, in which the co-reactant changes", "Thermal ALD from Ru(CH2CHCHCH2)(CO)3 and H2O, in which the film or its face changes"], "conditions": "Ru(CH2CHCHCH2)(CO)3 at 10 Pa for 2 s, then H2O at 100 Pa for 10 s, each followed by 5 s in vacuum.", "method": {"slab": "The slab was cut from the crystal at rev-vdW-DF2's lattice (a = 2.711, c = 4.276 Å), and is 6.4 Å thick, with its lowest 50% of atoms held.", "dft": "Plane-wave PAW DFT in our DFT code. Each adsorbed fragment and each step was calculated alone on a slab about 11 to 14 Å wide. Learned potentials proposed poses and paths, and rev-vdW-DF2 gave the structures and the adsorbates' harmonic vibrations. r²SCAN+rVV10, optB88-vdW and RPBE are single points on those. optB88-vdW is close kin to rev-vdW-DF2, so their agreement shows little. RPBE has no dispersion, and can leave a molecule unbound on those structures, which acts as a false barrier to its landing, so its kinetics means little for bulky precursors.", "network": "The steps were listed by rule: the loss of each ligand, the scissions of small fragments, chosen transfers of H and of ligands, and the ways to volatile products. A step outside that list may be faster. A metal complex or silane that any of our cycles doses is taken only in the pose in which it lands, even where a step makes it on the face. Some have a form that is lower by 0.2 to about 2 eV, so such a step can be far too slow. A larger ligand breaks down only by the one or two routes that a rough search with the learned potential PET-MAD found easiest, and takes H in one order. That choice matters: for one Ru precursor, adding other cycles' carbon fragments cut the growth 7 to 600 times, and the precursor's own deposition thousands of times.", "rates": "Harmonic transition-state theory, on the adsorbates' own modes less a saddle's lowest, with those under 50 cm⁻¹ raised to that, and ideal gases with their full entropy. There's no tunnelling, and equivalent paths count once. Diffusion and a molecule's landing in its adsorbed state are assumed to have no barrier. An atom joins or leaves a solid, with no barrier, as a bare adatom. On a flat face a lone one usually lies well above the solid, so the last ligand may leave more easily at a real step or island. A metal atom can also do so with one of the face's O, as at a kink, and in a further run with one halogen. Either can give etching, which may or may not be real. Where DFT's layers of a compound film's own elements, or of Al or Zn, gather into islands, atoms also pass straight between those and the solids, which can speed etching as well as growth, though a step's values are a lone adatom's. Other atoms first have to leave theirs.", "simulation": "Our own mean-field rate equations, with 15 sites a nm² and nothing fitted to measurements, ran from the clean face for up to 100 cycles. Residues can go on building up for thousands, so even a growth that isn't marked as still changing may later fall, or stop. By-products never return, one with a metal, Si or B but no C or H leaves no faster than its vapour pressure in that functional allows (where it isn't also a reactant, and the calculated solids and 100 Pa of O2 can make it up; RPBE's is often many powers of ten above the others', and can give false etching), and the face keeps its structure. In a cycle, residues stay on top and block the face, and a solid that their chemical potentials favour is only noted. The precursor was also run by itself, on the steps that all its cycles on this face share, and once more with its metal's carbides, nitrides, oxides and phosphides free to grow and one atomic layer of the film within reach. Any carbon of its own can also become graphite, with no barrier, in a third such run, and in no other. In those three its own O, and its N except on a nitride, are crowded as its other fragments are. No other solid has a surface of its own, so the model can miss the growth of an oxide that ends a real window. The cycles ended sooner only where they repeated exactly, or were very slow to integrate. Any others are marked as still changing if their deposit varied by over 5% plus 0.005 atoms a nm² in the last 30, unless they swing. A swing's mean can depend on the time steps. Bare foreign adatoms that are under 1e-20 a site name no solid, unless the face also holds islands of them, or bare carbon chains.", "crowding": "A fragment's binding weakens as in DFT's layers of it, or of one with the same two or more atoms other than H, and steeply beyond the densest, which a small cell can make too sharp for a large ligand. Any other, and NH3, is raised by the layer's spreading pressure times its van der Waals footprint, and if it's volatile by at most its binding. Any attraction in DFT's layers is left out, unless single atoms gather into islands. A gas with a calculated vapour pressure counts as volatile above 1e-4 Pa, a sharp switch that can itself start or stop the growth. Only this cycle's own layers lend their curves, so another cycle on this face may crowd the same fragment differently. A molecule that may lie on top of the layer takes almost no room, so one that evaporates slowly can pile up past a layer. A metal complex's saddle is raised as its reactants are, and any other by the mean of its two sides. There are no hydrogen bonds between unlike species, so NH3 and H2O are hindered too much. In 5678 of our rev-vdW-DF2 calculations of a fragment or a saddle in a layer of another, made after this rule was chosen, the mean rise was 0.52 eV, and 0.80 eV by this rule, whose mean error was 0.50 eV (77% of the rises' mean size). 40% of those layers were of O, CO, Cl or F, and 75% on pure metals. A full layer can jam, since a step's products need their whole size in it, which can give a false lack of growth. Growth can be very sensitive to those sizes: making one residue 7% smaller cut one cycle's a hundredfold, and giving fragments that differ only in H their own sizes, in place of one, moved some onsets by over 200 K, in several functionals alike. The model also assumes that H crowds only H, that bare metal atoms crowd only each other, that a co-reactant's own O, N, halogen, Si, B, Al or Zn species crowd only each other (but for O beside a halide or oxide precursor), and that all the rest crowd each other. In DFT's layers those groups do crowd each other. The assumption stands in for a real layer's defects and for reactions on top of it, so the groups' amounts can add up to more than a real face holds. One further run has a single group. Where a layer was calculated in two cells, and its lone fragment binds more strongly in the wider one than in the narrower, that gain is left out, as is any smaller repulsion."}, "checks_against_measurements": ["This model missed our pass mark against published processes (70% of each outcome right, and temperatures within 50 K, better than guessing their median and 75% in order). So did an earlier version, whose cases guided its changes. It ran at its own doses, on flat faces, and is fitted to no case, but wasn't built blind to any. Growth counted, self-limited or not, at any temperature that the paper tried, unless one foreign solid stayed favoured. The figures are rev-vdW-DF2's. Its new cases are too few for a pass. Of 6 processes that grew the metal, it grew it in 3, but all of those are just old cases with one more dose. In 6 that grew an oxide or a nitride, it grew no metal, but nothing else either. For 7 precursors, its temperatures of decomposition were a mean 219 K from the published ones (42% of the absolute temperature; +162 K with its sign), or 120 K (23%; +40 K) if their carbon can become graphite, against 85 K for guessing their median. Many of the published ones are only upper bounds, and one is disputed. On the old cases, which are no test of the changes, it grew the metal in 19 of the 24 that did (RPBE in 4, and rev-vdW-DF2 in 2 if every adsorbate crowds every other), and wrongly in 3 of the 11 that didn't. It was off by 78 K (16%; +58 K) in 18 lowest reported temperatures of growth, against 47 K for guessing, and by 267 K (50%; +255 K) in 8 of decomposition, or 126 K (24%; +37 K) with graphite, against 86 K. Temperatures outside 50 to 650 °C count as those ends, and without graphite 9 of the 15 precursors didn't decompose below 650 °C. Most of the processes that grew the metal burn the ligands of Ru, Rh or Ir, and none confirms the model's growth from a chloride, or of a silicide or an aluminide.", "Against the tabulated enthalpies of 26 whole reactions of 12 precursors (halides, carbonyls and RuO₄), for each molecule of precursor, the mean absolute error was 1.57 eV (47% of the mean size) in rev-vdW-DF2, 1.59 (47%) in r²SCAN+rVV10, 1.94 (57%) in optB88-vdW and 1.76 (52%) in RPBE. Every one was too far uphill in every method, so the methods' spread doesn't show this error. VASP repeated three of them in all but RPBE, and was a further 0.05 to 0.36 eV uphill (2% to 13% of the error). In rev-vdW-DF2, 93 differences between them of over 0.3 eV (5.1 on average) were 15% off, and 95% had the right sign. So rev-vdW-DF2 missed our pass mark (0.5 eV and 15%). For 3 that burn two precursors' ligands, the mean absolute error was 5.53 eV (8.9% of the mean size) in rev-vdW-DF2, 4.46 (7.1%) in r²SCAN+rVV10, 5.67 (9.1%) in optB88-vdW and 4.88 (7.8%) in RPBE. So rev-vdW-DF2 missed our pass mark (the same).", "Against 15 barriers of small molecules on Ru, Rh, Ir and NiAl, derived from measurements (three are those of functionals that match molecular beams, one of them RPBE), the mean absolute error was 0.41 eV (46% of the mean size) in rev-vdW-DF2, 0.50 (55%) in r²SCAN+rVV10, 0.35 (39%) in optB88-vdW and 0.16 (18%) in RPBE. On average rev-vdW-DF2 put the 7 from the gas 0.56 eV (77%) too low, the 5 splittings on the surface 0.29 eV (31%) too low and the 3 recombinations 0.28 eV (22%) too high. In rev-vdW-DF2, 29 differences between them of over 0.2 eV (0.87 on average) were 58% off, and 86% had the right sign. So rev-vdW-DF2 missed our pass mark (0.2 eV and 25%, with differences under 50% off and 85% right in sign). RPBE met it. Trends between faces are barely tested. No measured case had a halogen, a precursor or a large ligand, or was on Mo or a silicide.", "Against 9 binding energies of H, O and small molecules on Ru, Rh and Ir, derived from measurements, the mean absolute error was 0.33 eV (29% of the mean size) in rev-vdW-DF2, 0.49 (43%) in r²SCAN+rVV10, 0.33 (29%) in optB88-vdW and 0.29 (25%) in RPBE. In rev-vdW-DF2, all of them were too strong. RPBE's error is mostly that of NH₃ and two alkanes, which it binds too weakly or not at all. In rev-vdW-DF2, 7 differences between them of over 0.2 eV (0.61 on average) were 25% off, and 100% had the right sign. So rev-vdW-DF2 missed our pass mark (0.2 eV and 25%, with differences under 50% off and 85% right in sign). Trends between faces are barely tested. No measured case had a halogen, a precursor or a large ligand, or was on Mo or a compound."], "this_network": {"fragments": 59, "steps": {"with a saddle": 83, "with no saddle on their lowest proposed path": 2, "with an estimated top": 1}, "layers": 11}, "how_steps_are_given": "Each functional's list is the reaction energy and the barrier (electronic, in eV), and log10 of the rate constant per second at 200, 300 and 400 °C. All are for the bare face, and count from reactants that lie apart, so crowding changes them. A rate is the constant times each reactant's coverage, and a landing's is for one site at its dose's pressure. The bonds and the prefactor are rev-vdW-DF2's, and the prefactor goes with the electronic barrier at 300 °C. The lists of fastest steps rank only scissions, chosen transfers and desorption, and not additions or most other reverse steps, which may be faster.", "cycle": {"simulation": "rev-vdW-DF2's at 350 °C", "outcome": "self-limited growth", "its last cycle's balance for each Ru atom, to two figures, without traces but with side reactions, which an endless supply of gas can make huge": "Ru(CH2CHCHCH2)(CO)3(g) + 8.4 H2O(g) → Ru(s) + 4.4 CO2(g) + 2.6 CO(g) + 11 H2(g)", "route": "One closed route along that cycle's net flows, for one unit of Ru. Others run beside it, so its net reaction needn't be the balance.", "net": {"reaction": "Ru(CH2CHCHCH2)(CO)3(g) + 11 H2O(g) → Ru(s) + 7 CO2(g) + 14 H2(g)", "electronic energy, and free energy at 200, 300 and 400 °C with each gas at 1 bar, in eV": {"rev-vdW-DF2": [3.63, -3.17, -4.09, -5.03], "r²SCAN+rVV10": [4.74, -2.06, -2.98, -3.92], "optB88-vdW": [3.18, -3.62, -4.53, -5.48], "RPBE": [3.35, -3.46, -4.37, -5.31]}, "agreement": "The functionals agree on the sign at 300 °C, where they differ by up to 1.55 eV, or 39% of its mean size.", "by_other_methods": {"about": "Enthalpy at 298 K, partly from measurement. The gases and the solid's free atoms are in each method, in Gaussians, with rev-vdW-DF2's vibrations. The atoms condense by their elements' measured enthalpies of sublimation (CRC Handbook, 2000), and a compound forms from its elements in rev-vdW-DF2. It has no spin–orbit coupling, whose lowering of a heavy atom would put deposition further downhill. No rate or simulation uses it. Against the tabulated enthalpies of 12 reductions of gaseous halides and oxides by H₂, the mean absolute error was 0.46 eV (20% of the mean size) in ωB97M-V, 0.55 (23%) in ωB97M(2) and 0.35 (15%) in CCSD(T). So ωB97M-V missed our pass mark (0.5 eV and 15%). On the 26 reactions by which the slabs' methods were checked, the mean absolute error was 0.72 eV (21% of the mean size) in ωB97M-V, 0.85 (25%) in ωB97M(2) and 0.32 (9.4%) in CCSD(T). On the 3 that burn ligands, the mean absolute error was 1.68 eV (2.7% of the mean size) in ωB97M-V, 1.68 (2.7%) in ωB97M(2) and 0.32 (2.1%) in CCSD(T) (on the 1 that gave a value). No scored case had Rh or Ir.", "enthalpy_at_25_°C_eV": {"CCSD(T)": 3.53, "ωB97M-V": 2.9, "ωB97M(2)": 3.39}}}, "doses": [{"dose": "Ru(CH2CHCHCH2)(CO)3", "sum": "Ru(CH2CHCHCH2)(CO)3(g) + 3 O* → Ru(s) + 3 CO2(g) + CCHC* + 5/2 H2(g) + C*", "steps": [{"step": "Ru(CH2CHCHCH2)(CO)3(g) → Ru(CH2CHCHCH2)(CO)3*", "rev-vdW-DF2": [-4.23, 0.0, 3.7, 3.7, 3.6], "r²SCAN+rVV10": [-4.88, 0.0, 3.7, 3.7, 3.6], "optB88-vdW": [-4.0, 0.0, 3.7, 3.7, 3.6], "RPBE": [-1.61, 0.0, 3.7, 3.7, 3.6]}, {"step": "Ru(CH2CHCHCH2)(CO)3* → Ru(CH2CHCHCH)(CO)3* + H*", "rev-vdW-DF2": [-0.32, 0.29, 11.2, 11.6, 11.8], "r²SCAN+rVV10": [-0.36, 0.3, 11.1, 11.5, 11.8], "optB88-vdW": [-0.26, 0.34, 10.7, 11.1, 11.4], "RPBE": [-0.28, 0.33, 10.8, 11.3, 11.6], "bonds_at_the_saddle": "C–H 1.58 Å", "log10_prefactor": 14.1}, {"step": "Ru(CH2CHCHCH)(CO)3* → Ru(CO)3* + CH2CHCHCH*", "rev-vdW-DF2": [-0.12, 0.56, 7.6, 8.8, 9.6], "r²SCAN+rVV10": [-0.13, 0.67, 6.5, 7.8, 8.7], "optB88-vdW": [-0.06, 0.49, 8.3, 9.4, 10.1], "RPBE": [-0.17, 0.18, 11.7, 12.1, 12.4], "bonds_at_the_saddle": "Ru–C 2.83 Å", "log10_prefactor": 13.7}, {"step": "Ru(CO)3* → Ru(CO)2* + CO*", "note": "Its top isn't a converged saddle, but is held where a learned potential's was.", "rev-vdW-DF2": [-0.11, 0.21, 11.0, 11.3, 11.6], "r²SCAN+rVV10": [-0.18, 0.24, 10.7, 11.1, 11.4], "optB88-vdW": [-0.08, 0.23, 10.8, 11.2, 11.5], "RPBE": [-0.05, 0.26, 10.4, 10.9, 11.2], "log10_prefactor": 13.2}, {"step": "CH2CHCHCH* → CHCHCHCH* + H*", "rev-vdW-DF2": [-0.45, 0.32, 10.6, 10.9, 11.2], "r²SCAN+rVV10": [-0.52, 0.28, 11.0, 11.2, 11.4], "optB88-vdW": [-0.28, 0.48, 8.9, 9.5, 10.0], "RPBE": [-0.29, 0.47, 9.0, 9.6, 10.0], "bonds_at_the_saddle": "C–H 1.46 Å", "log10_prefactor": 13.7}, {"step": "Ru(CO)2* → Ru(CO)* + CO*", "rev-vdW-DF2": [0.18, 0.41, 9.1, 9.9, 10.5], "r²SCAN+rVV10": [0.25, 0.51, 8.0, 9.0, 9.7], "optB88-vdW": [0.07, 0.33, 10.0, 10.6, 11.1], "RPBE": [-0.23, 0.13, 12.1, 12.4, 12.6], "bonds_at_the_saddle": "Ru–O 3.27 Å", "log10_prefactor": 13.5}, {"step": "CHCHCHCH* → CHCHCHC* + H*", "rev-vdW-DF2": [-0.36, 0.24, 11.6, 11.9, 12.1], "r²SCAN+rVV10": [-0.41, 0.23, 11.7, 12.0, 12.2], "optB88-vdW": [-0.34, 0.26, 11.3, 11.7, 11.9], "RPBE": [-0.34, 0.25, 11.4, 11.8, 12.0], "bonds_at_the_saddle": "C–H 1.58 Å", "log10_prefactor": 14.0}, {"step": "CHCHCHC* → CHCHC* + CH*", "rev-vdW-DF2": [-0.01, 0.83, 4.5, 6.0, 7.0], "r²SCAN+rVV10": [-0.1, 0.87, 4.0, 5.6, 6.7], "optB88-vdW": [-0.03, 0.85, 4.3, 5.8, 6.9], "RPBE": [0.0, 0.84, 4.3, 5.9, 7.0], "bonds_at_the_saddle": "C–C 1.91 Å", "log10_prefactor": 13.3}, {"step": "CHCHC* → CCHC* + H*", "rev-vdW-DF2": [0.09, 0.65, 7.6, 8.6, 9.3], "r²SCAN+rVV10": [0.06, 0.66, 7.5, 8.5, 9.2], "optB88-vdW": [0.17, 0.73, 6.7, 7.9, 8.7], "RPBE": [0.14, 0.7, 7.0, 8.1, 8.9], "bonds_at_the_saddle": "C–H 1.67 Å", "log10_prefactor": 14.3}, {"step": "Ru(CO)* → Ru* + CO*", "rev-vdW-DF2": [-0.19, 0.27, 10.0, 10.5, 10.9], "r²SCAN+rVV10": [-0.21, 0.27, 9.9, 10.5, 10.8], "optB88-vdW": [-0.22, 0.26, 10.1, 10.5, 10.9], "RPBE": [-0.22, 0.31, 9.6, 10.2, 10.6], "bonds_at_the_saddle": "Ru–C 2.84 Å", "log10_prefactor": 12.9}, {"step": "CO* + O* → CO2*", "times": "3", "rev-vdW-DF2": [1.39, 1.67, -4.9, -1.8, 0.4], "r²SCAN+rVV10": [1.45, 1.85, -6.7, -3.3, -0.9], "optB88-vdW": [1.46, 1.68, -5.0, -1.9, 0.3], "RPBE": [1.5, 1.68, -4.9, -1.8, 0.3], "bonds_at_the_saddle": "O–C 1.69 Å", "log10_prefactor": 12.9}, {"step": "CO2* → CO2(g)", "times": "3", "rev-vdW-DF2": [0.5, 0.5, 10.9, 11.8, 12.4], "r²SCAN+rVV10": [0.74, 0.74, 8.3, 9.7, 10.6], "optB88-vdW": [0.45, 0.45, 11.4, 12.2, 12.8], "RPBE": [-0.37, 0.0, 13.0, 13.1, 13.1], "log10_prefactor": 16.2}, {"step": "CH* → C* + H*", "rev-vdW-DF2": [0.05, 0.84, 5.2, 6.6, 7.6], "r²SCAN+rVV10": [-0.04, 0.82, 5.4, 6.8, 7.8], "optB88-vdW": [0.11, 0.9, 4.6, 6.1, 7.2], "RPBE": [0.12, 0.9, 4.7, 6.2, 7.2], "bonds_at_the_saddle": "C–H 1.62 Å", "log10_prefactor": 14.1}, {"step": "2 H* → H2*, with no saddle by assumption", "times": "5/2", "note": "Many starts of H2* fell apart as they relaxed on the learned potential PET-MAD, so the simulation lets it split and rejoin with no saddle, beside any path that has one. DFT didn't test that.", "reaction_energy_eV": {"rev-vdW-DF2": 0.71, "r²SCAN+rVV10": 0.77, "optB88-vdW": 0.67, "RPBE": 0.66}}, {"step": "H2* → H2(g)", "times": "5/2", "rev-vdW-DF2": [0.52, 0.52, 9.1, 9.9, 10.5], "r²SCAN+rVV10": [0.69, 0.69, 7.3, 8.5, 9.3], "optB88-vdW": [0.44, 0.44, 9.9, 10.6, 11.1], "RPBE": [0.28, 0.28, 11.6, 12.0, 12.3], "log10_prefactor": 14.5}, {"step": "Ru* → Ru(s)", "reaction_energy_eV": {"rev-vdW-DF2": -1.34, "r²SCAN+rVV10": -1.37, "optB88-vdW": -1.26, "RPBE": -1.24}}]}, {"dose": "H2O", "sum": "CCHC* + 11 H2O(g) + C* → 4 CO2(g) + 23/2 H2(g) + 3 O*", "steps": [{"step": "CCHC* → CHC* + C*", "rev-vdW-DF2": [-0.33, 0.91, 4.3, 5.9, 7.1], "r²SCAN+rVV10": [-0.47, 0.86, 4.7, 6.3, 7.4], "optB88-vdW": [-0.3, 0.95, 3.9, 5.6, 6.8], "RPBE": [-0.27, 0.96, 3.7, 5.5, 6.7], "bonds_at_the_saddle": "C–C 1.90 Å", "log10_prefactor": 13.9}, {"step": "H2O(g) → H2O*", "times": "11", "rev-vdW-DF2": [-0.61, 0.0, 5.3, 5.2, 5.2], "r²SCAN+rVV10": [-0.74, 0.0, 5.3, 5.2, 5.2], "optB88-vdW": [-0.61, 0.0, 5.3, 5.2, 5.2], "RPBE": [-0.17, 0.0, 4.6, 4.5, 4.5]}, {"step": "CHC* → CH* + C*", "rev-vdW-DF2": [-0.3, 1.04, 2.1, 3.9, 5.3], "r²SCAN+rVV10": [-0.41, 1.07, 1.8, 3.7, 5.1], "optB88-vdW": [-0.32, 1.03, 2.2, 4.0, 5.4], "RPBE": [-0.26, 1.05, 2.0, 3.9, 5.2], "bonds_at_the_saddle": "C–C 2.12 Å", "log10_prefactor": 13.1}, {"step": "CH* → C* + H*", "values": "as above"}, {"step": "2 H* → H2*, with no saddle by assumption", "times": "23/2", "values": "as above"}, {"step": "H2* → H2(g)", "times": "23/2", "values": "as above"}, {"step": "CO2* → CO2(g)", "times": "4", "values": "as above"}, {"step": "H2O* + O* → 2 OH*", "times": "11", "rev-vdW-DF2": [0.2, 0.53, 7.3, 8.0, 8.6], "r²SCAN+rVV10": [0.18, 0.61, 6.5, 7.4, 8.0], "optB88-vdW": [0.21, 0.54, 7.2, 8.0, 8.6], "RPBE": [0.39, 0.57, 6.9, 7.7, 8.3], "bonds_at_the_saddle": "O–H 1.30 Å, H–O 1.16 Å", "log10_prefactor": 12.7}, {"step": "OH* → H* + O*", "times": "22", "rev-vdW-DF2": [-0.73, 0.91, 4.6, 6.1, 7.1], "r²SCAN+rVV10": [-0.81, 0.96, 4.0, 5.6, 6.7], "optB88-vdW": [-0.7, 0.94, 4.3, 5.8, 6.8], "RPBE": [-0.67, 0.95, 4.2, 5.7, 6.8], "bonds_at_the_saddle": "O–H 1.33 Å", "log10_prefactor": 14.1}, {"step": "C* + O* → CO*", "times": "4", "rev-vdW-DF2": [0.25, 2.28, -10.4, -6.1, -3.2], "r²SCAN+rVV10": [0.44, 2.51, -12.7, -8.1, -4.8], "optB88-vdW": [0.18, 2.3, -10.6, -6.3, -3.3], "RPBE": [-0.21, 2.21, -9.6, -5.5, -2.6], "bonds_at_the_saddle": "C–O 1.77 Å", "log10_prefactor": 13.9}, {"step": "CO* + O* → CO2*", "times": "4", "values": "as above"}]}]}, "competing_reactions": {"fastest_steps_of_each_reactant_and_ligand": {"Ru(CH2CHCHCH2)(CO)3*": [{"step": "Ru(CH2CHCHCH2)(CO)3* → Ru(CH2CHCHCH)(CO)3* + H*", "values": "as above"}, {"step": "Ru(CH2CHCHCH2)(CO)3* → Ru(CO)3* + CH2CHCHCH2*", "rev-vdW-DF2": [-0.12, 0.32, 9.9, 10.5, 10.9], "r²SCAN+rVV10": [-0.14, 0.38, 9.2, 10.0, 10.5], "optB88-vdW": [-0.05, 0.28, 10.3, 10.8, 11.2], "RPBE": [-0.18, 0.3, 10.1, 10.6, 11.0], "bonds_at_the_saddle": "Ru–C 2.33 Å", "log10_prefactor": 13.3}, {"step": "Ru(CH2CHCHCH2)(CO)3* → Ru(CH2CHCHCH2)(CO)2* + CO*", "rev-vdW-DF2": [0.14, 0.7, 6.7, 8.0, 8.9], "r²SCAN+rVV10": [0.19, 0.76, 6.1, 7.5, 8.5], "optB88-vdW": [0.03, 0.7, 6.7, 8.0, 8.9], "RPBE": [-0.37, 0.67, 7.0, 8.2, 9.1], "bonds_at_the_saddle": "Ru–C 2.83 Å", "log10_prefactor": 14.2}, {"step": "Ru(CH2CHCHCH2)(CO)3* → Ru(CH2CHCHCH2)(CO)3(g)", "rev-vdW-DF2": [4.23, 4.23, -26.1, -18.2, -12.6], "r²SCAN+rVV10": [4.88, 4.88, -33.1, -23.9, -17.5], "optB88-vdW": [4.0, 4.0, -23.8, -16.2, -10.9], "RPBE": [1.61, 1.61, 1.8, 4.8, 7.0], "log10_prefactor": 19.0}], "H2O*": [{"step": "H2O* → H2O(g)", "rev-vdW-DF2": [0.61, 0.61, 9.0, 9.9, 10.6], "r²SCAN+rVV10": [0.74, 0.74, 7.6, 8.8, 9.6], "optB88-vdW": [0.61, 0.61, 9.0, 10.0, 10.6], "RPBE": [0.17, 0.17, 13.0, 13.1, 13.1], "log10_prefactor": 15.3}, {"step": "H2O* + O* → 2 OH*", "values": "as above"}, {"step": "H2O* → OH* + H*", "rev-vdW-DF2": [-0.53, 0.81, 5.6, 6.7, 7.6], "r²SCAN+rVV10": [-0.62, 0.87, 4.9, 6.2, 7.1], "optB88-vdW": [-0.49, 0.84, 5.3, 6.5, 7.3], "RPBE": [-0.28, 0.89, 4.7, 6.0, 6.9], "bonds_at_the_saddle": "O–H 1.45 Å", "log10_prefactor": 13.8}], "CH2CHCHCH2*": [{"step": "CH2CHCHCH2* → CH2CHCHCH* + H*", "rev-vdW-DF2": [-0.31, 0.34, 10.3, 10.8, 11.1], "r²SCAN+rVV10": [-0.34, 0.34, 10.3, 10.7, 11.1], "optB88-vdW": [-0.27, 0.37, 9.9, 10.5, 10.9], "RPBE": [-0.28, 0.36, 10.0, 10.6, 11.0], "bonds_at_the_saddle": "C–H 1.56 Å", "log10_prefactor": 13.7}, {"step": "CH2CHCHCH2* → CH2CHCHCH2(g)", "rev-vdW-DF2": [2.5, 2.5, -8.7, -4.0, -0.8], "r²SCAN+rVV10": [2.91, 2.91, -13.0, -7.6, -3.8], "optB88-vdW": [2.27, 2.27, -6.2, -2.0, 1.0], "RPBE": [1.01, 1.01, 7.2, 9.1, 10.4], "log10_prefactor": 18.0}], "CO*": [{"step": "CO* → CO(g)", "rev-vdW-DF2": [2.03, 2.03, -5.3, -1.7, 0.8], "r²SCAN+rVV10": [2.22, 2.22, -7.3, -3.4, -0.6], "optB88-vdW": [1.99, 1.99, -4.8, -1.3, 1.1], "RPBE": [1.65, 1.65, -1.2, 1.7, 3.7], "log10_prefactor": 16.2}, {"step": "CO* → C* + O*", "rev-vdW-DF2": [-0.25, 2.03, -8.7, -5.1, -2.5], "r²SCAN+rVV10": [-0.44, 2.07, -9.1, -5.4, -2.8], "optB88-vdW": [-0.18, 2.13, -9.8, -5.9, -3.2], "RPBE": [0.21, 2.42, -12.9, -8.5, -5.4], "bonds_at_the_saddle": "C–O 1.77 Å", "log10_prefactor": 12.8}]}, "the_precursor_alone": {"about": "One dose and purge of the precursor on the clean face at 400 °C, in rev-vdW-DF2's simulation.", "gases_given_off_less_taken_up_per_nm2": {"CO(g)": 12, "H2(g)": 9.3, "Ru(CH2CHCHCH2)(CO)3(g)": -4.0, "CH2CHCHCH2(g)": 0.0082}, "left_on_each_nm2": {"CCHC*": 5.3}, "one_of_its_routes": "Ru(CH2CHCHCH2)(CO)3(g) → Ru(s) + 4/3 CCHC* + 3 CO(g) + 7/3 H2(g)", "steps": [{"step": "Ru(CH2CHCHCH2)(CO)3(g) → Ru(CH2CHCHCH2)(CO)3*", "values": "as above"}, {"step": "Ru(CH2CHCHCH2)(CO)3* → Ru(CH2CHCHCH)(CO)3* + H*", "values": "as above"}, {"step": "Ru(CH2CHCHCH)(CO)3* → Ru(CO)3* + CH2CHCHCH*", "values": "as above"}, {"step": "Ru(CO)3* → Ru(CO)2* + CO*", "values": "as above"}, {"step": "CH2CHCHCH* → CHCHCHCH* + H*", "values": "as above"}, {"step": "Ru(CO)2* → Ru(CO)* + CO*", "values": "as above"}, {"step": "CHCHCHCH* → CHCHCHC* + H*", "values": "as above"}, {"step": "CHCHCHC* → CHCHC* + CH*", "values": "as above"}, {"step": "CHCHC* → CCHC* + H*", "values": "as above"}, {"step": "Ru(CO)* → Ru* + CO*", "values": "as above"}, {"step": "CO* → CO(g)", "times": "3", "values": "as above"}, {"step": "CH* → C* + H*", "times": "1/3", "values": "as above"}, {"step": "2 CH* → C2H2*", "times": "1/3", "rev-vdW-DF2": [0.42, 1.22, -0.2, 2.1, 3.7], "r²SCAN+rVV10": [0.53, 1.34, -1.6, 1.0, 2.7], "optB88-vdW": [0.45, 1.23, -0.4, 2.0, 3.6], "RPBE": [0.38, 1.17, 0.3, 2.5, 4.1], "bonds_at_the_saddle": "C–C 2.09 Å", "log10_prefactor": 12.8}, {"step": "C2H2* → CHC* + H*", "times": "1/3", "rev-vdW-DF2": [-0.07, 0.68, 7.3, 8.3, 9.1], "r²SCAN+rVV10": [-0.15, 0.65, 7.6, 8.6, 9.4], "optB88-vdW": [-0.02, 0.73, 6.7, 7.9, 8.8], "RPBE": [-0.01, 0.74, 6.6, 7.8, 8.7], "bonds_at_the_saddle": "C–H 1.59 Å", "log10_prefactor": 14.3}, {"step": "CHC* + C* → CCHC*", "times": "1/3", "rev-vdW-DF2": [0.33, 1.23, 0.0, 2.3, 3.9], "r²SCAN+rVV10": [0.47, 1.34, -1.1, 1.4, 3.1], "optB88-vdW": [0.3, 1.25, -0.1, 2.2, 3.8], "RPBE": [0.27, 1.23, 0.1, 2.3, 3.9], "bonds_at_the_saddle": "C–C 1.90 Å", "log10_prefactor": 13.1}, {"step": "2 H* → H2*, with no saddle by assumption", "times": "7/3", "values": "as above"}, {"step": "H2* → H2(g)", "times": "7/3", "values": "as above"}, {"step": "Ru* → Ru(s)", "values": "as above"}]}, "by_thermodynamics": {"about": "Each reactant's most favourable overall reaction by itself or with the film, whatever its rate, among the calculated solids and this network's gases, by rev-vdW-DF2's free energy at 300 °C.", "Ru(CH2CHCHCH2)(CO)3": {"reaction": "Ru(CH2CHCHCH2)(CO)3(g) → Ru(s) + 4 C(s) + 3/2 CO2(g) + 3/2 CH4(g)", "electronic energy, and free energy at 200, 300 and 400 °C with each gas at 1 bar, in eV": {"rev-vdW-DF2": [-3.34, -4.27, -4.46, -4.63], "r²SCAN+rVV10": [-3.41, -4.34, -4.52, -4.7], "optB88-vdW": [-3.26, -4.19, -4.38, -4.55], "RPBE": [-2.63, -3.57, -3.75, -3.92]}, "agreement": "The functionals agree on the sign at 300 °C, where they differ by up to 0.77 eV, or 18% of its mean size."}, "H2O": "none"}, "decomposition_in_the_gas": {"method": "Single points in Gaussian bases in our DFT code, on PBE0-D3(BJ) structures, for the single steps that a search with the learned potential OrbMol-v2 found likeliest. Saddles have transition-state theory's rates, and bonds that break without one a ceiling, from rejoining at every collision. The rates are for 10 Pa of the vapour in 100 Pa of N2, and are forward ones alone, so less is lost where the products rejoin. Surfaces, chains and routes of several steps aren't counted, and can be far faster. Against 5 measured rates of silanes' and aluminium alkyls' eliminations at high pressure, the rates were off by a mean factor of 18.1 in ωB97M-V, 19.8 in PBE0-D3(BJ) and 86.0 in r²SCAN-D4. As free-energy barriers, in ωB97M-V, 8 differences between them of over 0.2 eV (0.68 on average) were 29% off, and 100% had the right sign. So ωB97M-V missed our pass mark (tenfold, with differences under 50% off and 85% right in sign). No transition metal's rate was checked, nor the slowing at low pressure. These rates aren't in the simulation.", "Ru(CH2CHCHCH2)(CO)3": {"fastest_at_400_°C": "Ru(CH2CHCHCH2)(CO)3 → Ru(CH2CHCHCH2)(CO)2 + CO", "log10 of a ceiling on the calculated channels' forward rate per second at 200, 300 and 400 °C": {"ωB97M-V": [0.9, 3.8, 5.4], "PBE0-D3(BJ)": [-1.2, 2.2, 4.4], "r²SCAN-D4": [-1.7, 1.8, 4.2], "ωB97M(2)": [-0.8, 2.5, 4.7], "CCSD(T)": [0.4, 3.5, 5.2]}}, "H2O": {"fastest_at_400_°C": "H2O → OH + H", "log10 of a ceiling on the calculated channels' forward rate per second at 200, 300 and 400 °C": {"ωB97M-V": [-45.4, -36.0, -29.4], "PBE0-D3(BJ)": [-44.1, -35.0, -28.5], "r²SCAN-D4": [-44.1, -34.9, -28.5], "ωB97M(2)": [-45.7, -36.3, -29.6], "CCSD(T)": [-45.7, -36.3, -29.6]}}}}, "simulated_growth": {"about": "Simulated every 25 °C. Growth is the metal's atoms a nm² in the last cycle, and counts from 0.15. It's unlimited, as in chemical vapour deposition, if it's over 30 or if a dose of the precursor by itself still deposits over a quarter as much after 200 to 1,900 s of it, on the shared steps, which lack any traps or routes that this cycle's add. That deposit may then still be changing, by tenfold or more. What one reactant deposits otherwise is named at about that share, and etching is a net loss of the metal. Such rates assume an endless supply of gas. Self-limited growth needn't be saturated, since the cycle may clear the residues that stop a reactant by itself. A window is where growth is self-limited, the metal's share of the deposit is within 9 at.% of the film's, the precursor doesn't go on depositing with its residues, and no foreign solid is named. One is named only if it's favoured at the end of every dose (in unlimited growth, of the precursor's), among the elements and the incomplete set of compounds, nearly all binary, that were calculated. The face also has to hold over one atom a nm² of each of its foreign elements, even if only in whole ligands, so a solid may be favoured within a window too. Of several, the one that gains most for each of its atoms is named, though another may be more stable. Where the cycles swing, and no solid passes that test in all of them, one that passes it in over half of them is named. All four functionals put every checked deposition from a halide, a carbonyl or RuO4 too far uphill, by about half of its enthalpy's mean size, so a lack of growth, or etching, may be false even where they agree.", "doubt": "As the precursor lands, a ligand already lets go of much of its hold on the metal, so its binding includes that, and its first barriers aren't those of the whole molecule. Whether a search finds such a form is partly chance, and can make similar precursors' binding differ by over 2 eV. The precursor's carbon has no sink in the model's main runs, so any that stays shuts the face, and limits the growth by assumption. A lack of deposition by the precursor alone, or a window's upper end, is therefore no sign that it's stable. In the other limit, if its carbon can also become graphite with no barrier, which may be too easy, the precursor alone first goes on depositing at 250 °C in rev-vdW-DF2. Only bare C atoms and chains become graphite, so any other fragments can jam the face, and delay that by over 100 K. At 250 °C in rev-vdW-DF2 the cycles don't settle, but swing, and their mean is given. Such swings need the model's uniform layer, and may not be real. Whether rev-vdW-DF2 has a window rests on which adsorbates are assumed to crowd each other.", "rev-vdW-DF2": {"outcomes": {"50 to 250 °C": "no growth of Ru, with solid C favoured", "275 °C": "self-limited growth, with solid C favoured", "300 to 650 °C": "self-limited growth"}, "°C": [100, 150, 200, 250, 300, 350, 400], "Ru in a cycle": [0, 0, 0, 0.039, 3.8, 4.0, 4.5], "Ru from the precursor alone, with no sink for its carbon": [0, 0, 0, 0, 0, 0, 0], "Ru from the precursor alone, if its residues can form solids, and its carbon graphite, with no barrier": [0.025, 0, 0, 5.3, 5.7, 14, 120], "where_the_layer_swings_from_cycle_to_cycle_so_that_the_last_ones'_mean_is_given": "250 °C", "C left in broken ligands by its first dose": [8.1, 15, 16, 16, 16, 16, 16], "at_250_°C_where_the_cycles_give_no_growth": {"left_on_each_nm2": {"O*": 13, "CCHC*": 5.2}}}, "r²SCAN+rVV10": {"outcomes": {"50 to 275 °C": "no growth of Ru, with solid C favoured", "300 to 325 °C": "self-limited growth, with solid C favoured", "350 to 650 °C": "self-limited growth"}, "°C": [100, 150, 200, 250, 300, 350, 400], "Ru in a cycle": [0, 0, 0, 0, 0.37, 4.0, 4.2], "Ru from the precursor alone, with no sink for its carbon": [0.024, 0, 0, 0, 0, 0, 0], "Ru from the precursor alone, if its residues can form solids, and its carbon graphite, with no barrier": [0.024, 0, 0, 5.3, 5.4, 7.7, 42], "C left in broken ligands by its first dose": [7.7, 11, 16, 16, 16, 16, 16], "at_275_°C_where_the_cycles_give_no_growth": {"left_on_each_nm2": {"O*": 14, "CCHC*": 5.3}, "most_limiting_step": "H2* → H2(g), in the dose and purge of H2O. Its barrier on the bare face is 0.69 eV. Made ten times faster both ways, it raises the growth a few cycles later from 0.015 to 0.037, the most of 23 tried that pile up no residue. Over the last 20 of 200 more cycles the mean growth is 0.037 with that haste, and 0.015 without."}}, "optB88-vdW": {"outcomes": {"50 to 250 °C": "no growth of Ru, with solid C favoured", "275 to 300 °C": "self-limited growth, with solid C favoured", "325 to 625 °C": "self-limited growth", "650 °C": "self-limited growth; the precursor by itself deposits more if its residues can form RuC (which is unstable to its elements at 300 °C, and so stands for an impure film)"}, "°C": [100, 150, 200, 250, 300, 350, 400], "Ru in a cycle": [0, 0, 0, 0.0076, 2.2, 4.0, 4.4], "Ru from the precursor alone, with no sink for its carbon": [0, 0, 0, 0, 0, 0, 0], "Ru from the precursor alone, if its residues can form solids, and its carbon graphite, with no barrier": [0, 0.007, 0, 5.1, 5.5, 10, 80], "C left in broken ligands by its first dose": [8.6, 15, 15, 16, 16, 16, 16], "at_250_°C_where_the_cycles_give_no_growth": {"left_on_each_nm2": {"O*": 14, "CCHC*": 5.3}, "most_limiting_step": "OH* + C* → COH*, in the dose and purge of H2O. Its barrier on the bare face is 1.40 eV. Made ten times faster both ways, it raises the growth a few cycles later from 0.0076 to 0.088, the most of 28 tried that pile up no residue. Over the last 20 of 200 more cycles the mean growth is 0.088 with that haste, and 0.0076 without."}}, "RPBE": {"outcomes": {"50 to 300 °C": "no growth of Ru, with solid C favoured", "325 to 450 °C": "self-limited growth, with solid C favoured", "475 to 650 °C": "self-limited growth"}, "°C": [100, 150, 200, 250, 300, 350, 400], "Ru in a cycle": [0, 0, 0, 0, 0.1, 0.75, 1.5], "Ru from the precursor alone, with no sink for its carbon": [0, 0, 0.007, 0, 0, 0, 0], "Ru from the precursor alone, if its residues can form solids, and its carbon graphite, with no barrier": [0, 0, 1.3, 5.3, 68, 990, 8400], "C left in broken ligands by its first dose": [12, 12, 12, 13, 16, 16, 15], "at_300_°C_where_the_cycles_give_no_growth": {"left_on_each_nm2": {"O*": 7.1, "CCHC*": 5.1, "C*": 0.17}, "most_limiting_step": "OH* → H* + O*, in the dose and purge of H2O. Its barrier on the bare face is 0.95 eV. Made ten times faster both ways, it raises the growth a few cycles later from 0.1 to 0.3, the most of 20 tried that pile up no residue. Over the last 20 of 200 more cycles the mean growth is 0.3 with that haste, and 0.1 without."}}, "rev-vdW-DF2, if every adsorbate crowds every other": {"50 to 475 °C": "no growth of Ru, with solid C favoured", "500 to 575 °C": "no growth of Ru, with solid RuO2 favoured", "600 to 650 °C": "no growth of Ru; the precursor by itself deposits more if its residues can form RuC (which is unstable to its elements at 300 °C, and so stands for an impure film)"}}, "one_simulated_cycle": {"about": "Cycle 4 of rev-vdW-DF2's simulation at 350 °C, on each nm². Only the largest amounts are given.", "doses": [{"dose": "Ru(CH2CHCHCH2)(CO)3", "gases_given_off_less_taken_up": {"CO(g)": 9.9, "H2(g)": 9.9, "CO2(g)": 4.8, "Ru(CH2CHCHCH2)(CO)3(g)": -4.0, "H2O(g)": 0.052, "CH2CHCHCH2(g)": 0.0081}, "left_after_its_purge": {"O*": 6.5, "CCHC*": 4.1, "C*": 0.78, "CCHCHC*": 0.12}}, {"dose": "H2O", "gases_given_off_less_taken_up": {"H2(g)": 36, "H2O(g)": -34, "CO2(g)": 13, "CO(g)": 0.52}, "left_after_its_purge": {"O*": 14}}]}, "simulated_window_up_to_400_°C": {"rev-vdW-DF2": "300 to 400 °C", "r²SCAN+rVV10": "350 to 400 °C", "optB88-vdW": "325 to 400 °C", "RPBE": "none", "agreement": "The functionals disagree on whether there is one.", "rev-vdW-DF2, if every adsorbate crowds every other": "none", "what the precursor's own deposition leaves of each window if its carbon can also become graphite with no barrier": {"rev-vdW-DF2": "none", "r²SCAN+rVV10": "none", "optB88-vdW": "none"}, "caveat": "Within rev-vdW-DF2's window, a long dose of the precursor by itself favours solid C. It might go on decomposing on that solid, which the model can't show, so a real window may end far lower.", "solids_within_a_cycle": "At 350 °C rev-vdW-DF2 favours solid C after Ru(CH2CHCHCH2)(CO)3, by 0.97 eV an atom; and RuO2 after H2O, by 0.19 eV an atom. The model keeps such atoms on top, for another dose to remove, so a real film may be less pure, or that solid.", "self-limited growth, without the window's other conditions": {"rev-vdW-DF2": "275 to 400 °C", "r²SCAN+rVV10": "300 to 400 °C", "optB88-vdW": "275 to 400 °C", "RPBE": "325 to 400 °C"}}}